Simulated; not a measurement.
{"formula": "EuNi2Ge2", "space_group": "I4/mmm", "property": "electric field gradients and quadrupole couplings", "method": {"name": "r²SCAN", "program": "our DFT code", "known_error": "In our tests on 74 crystals, none a known magnet or with a U, 83 quadrupole couplings lay typically 10% from the measured ones, but small ones can be far off, and in four salts with nearly degenerate d orbitals Fe's Mössbauer splittings were mostly 1.6 to 3 times too large."}, "notes": ["The gradients are for atoms at rest. Vzz is the tensor's principal value of largest size. A coupling is the size of eQVzz/h, for the isotope's tabulated quadrupole moment Q (Stone, IAEA, INDC(NDS)-0833, 2021).", "Spin–orbit coupling is left out, which can move the gradients at and beside Eu. In our tests it moved some heavy elements' by next to nothing, and Bi's in Bi₂Se₃ by over half.", "The gradient at Ni is less sure than the known error says. In our repeats of gradients over 0.3 × 10²¹ V/m² that passed our other checks, our DFT code's and VASP's sizes differed by over a quarter at 17 of 48 sites of Ni and 12 of 44 of Ir, against 4% of all others.", "We haven't compared a gradient at Eu with measurement, so the known error doesn't cover it.", "The gradients are those of the magnetic state, whose order, uneven filling of the orbitals or slight distortion can give a site a gradient or an asymmetry that the structure's symmetry forbids. Where it makes a site's atoms differ, the largest is given. An NQR line leaves out the hyperfine field of that order, which would split it.", "The remaining notes are on the crystal's structure and ground state.", "r²SCAN puts Eu's filled 4f levels too high, which narrows the gap of a compound of divalent Eu or closes it, and its volume can be 5% too small. It also binds trivalent Eu too weakly, by about 0.6 eV for each Eu atom beyond its usual error, in our test against measurement.", "r²SCAN can choose the wrong magnetic order in a metal."], "caution": "Some of these results are doubtful; see the notes after them.", "structure": {"cell": {"a": 4.1, "c": 10.023}, "sites": [["Eu", "2a", 0, 0, 0], ["Ni", "4d", 0, 0.5, 0.25], ["Ge", "4e", 0, 0, 0.3654]], "relaxed_in": "r²SCAN", "starting_structure": "a calculated one from the Materials Project"}, "values": {"sites": {"Eu": {"Vzz_1e21_V_per_m2": -3.22, "asymmetry": 0.04, "Vzz_axis": "along c", "isotope": "151Eu", "quadrupole_coupling_size_MHz": 70.3, "highest_NQR_line_MHz": 21.1}, "Ni": {"Vzz_1e21_V_per_m2": 0.05, "asymmetry": 0.23, "isotope": "61Ni", "quadrupole_coupling_size_MHz": 0.201, "highest_NQR_line_MHz": 0.101}, "Ge": {"Vzz_1e21_V_per_m2": 9.27, "asymmetry": 0.0, "isotope": "73Ge", "quadrupole_coupling_size_MHz": 43.9, "highest_NQR_line_MHz": 7.32}}}, "ground_state": {"method": "r²SCAN", "program": "our DFT code", "energy_above_hull_meV_per_atom": 0, "magnetic_order": "antiferromagnetic"}, "notes_on_the_results": {"notes": ["At Ni and Ge, a coarser mesh of k-points may change the gradient by up to a quarter, or by 0.04 × 10²¹ V/m² where it is small.", "The remaining notes are on the crystal's structure and ground state.", "Learned potentials relaxed some other structures of this formula and put them higher, and DFT didn't calculate them, so one may still be lower."]}, "run_times": {"this_property": ["Our DFT code, r²SCAN single point with electric field gradients, 2 runs (10 atoms, spin-polarised): 1.9 min (11×11×11 k-mesh) and 2.7 min (2,352 k-points) on 16 vCPUs (AMD EPYC)."]}}